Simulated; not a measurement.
{"step": "iPr-dad* → CH3CH(CH3)NCHCHNC(CH3)CH3* + H*", "abbreviations": {"iPr-dad": "1,4-diisopropyl-1,4-diazabutadiene, C8H16N2"}, "face": "NiAl(110)", "about": "Part of a network of reactions for the thermal atomic layer deposition of NiAl on itself. The slab was cut from the crystal at rev-vdW-DF2's lattice (a = 2.881 Å), and is 6.2 Å thick, with its lowest 50% of atoms held and Al and Ni outermost. In rev-vdW-DF2 it had the lowest surface energy of 8 endings of 5 low-index faces that aren't polar, each in its smallest cell, at chemical potentials midway between those of the film's equilibria with its two neighbouring solids. In rev-vdW-DF2's tests of this slab with Cl, CO and an adatom, a finer k-mesh than the energies' moved an energy of adsorption by up to 0.02 eV (1.2%), a wider cell (where the site was the same) by 0.01 eV (1.1%), and more held layers by 0.04 eV (2.9%), where the percentages are of those energies' mean size.", "method": "Plane-wave PAW DFT in our DFT code. rev-vdW-DF2 made the structures and vibrations, from starts that learned potentials proposed, and r²SCAN+rVV10, optB88-vdW and RPBE are single points on those structures. optB88-vdW is close kin to rev-vdW-DF2, so their agreement shows little, and RPBE has no dispersion, so it binds large fragments too weakly. A star marks what is adsorbed. Each fragment is alone in its cell on a clean face, where a film that grows is crowded and rough. Energies are electronic, with no zero-point energy unless they say so. The slab is Al56Ni56, with its lowest 56 atoms held, in a cell of 1.64 nm² by 25 Å, with a dipole correction. Its k-mesh is 2×2 shifted for structures and 3×3 for energies, which are extrapolated from a Gaussian smearing of 0.2 eV. Each energy had a search for lower electronic states. rev-vdW-DF2's also tested for a magnet, and the other methods have spin only where it found one. Wavenumbers are with the slab held still, so by the reduced mass the stretch of a bond to one of its atoms is too low, by up to about half where that atom is much the lighter. Reactants and products are each at their lowest found, and apart, from runs that aren't among those timed here. Free molecules and solids were relaxed in rev-vdW-DF2 too, in cells and meshes of their own, and each method has one cutoff for them and the slab. Atoms count as bonded within 1.22 times the sum of their covalent radii plus 0.1 Å, and hollows of different stacking aren't told apart.", "search": "The learned potential PET-MAD began 18 scans and 40 guesses with the bonds half made, and refined the lowest, which it also tried at 24 other places. Another learned potential climbed from 32 copies of the lowest tops. DFT tried 2 of the lowest paths, and a lower one may exist. Moves between sites and conformers are taken to be faster than the step. One calculator jumped between all these structures, which is the likely cause of any warning on its trajectory's energy.", "known_errors": ["Against 15 barriers of small molecules on Ru, Rh, Ir and NiAl, derived from measurements (three are those of functionals that match molecular beams, one of them RPBE), the mean absolute error was 0.41 eV (46% of the mean size) in rev-vdW-DF2, 0.50 (55%) in r²SCAN+rVV10, 0.35 (39%) in optB88-vdW and 0.16 (18%) in RPBE. On average rev-vdW-DF2 put the 7 from the gas 0.56 eV (77%) too low, the 5 splittings on the surface 0.29 eV (31%) too low and the 3 recombinations 0.28 eV (22%) too high. In rev-vdW-DF2, 29 differences between them of over 0.2 eV (0.87 on average) were 58% off, and 86% had the right sign. So rev-vdW-DF2 missed our pass mark (0.2 eV and 25%, with differences under 50% off and 85% right in sign). RPBE met it. Trends between faces are barely tested. No measured case had a halogen, a precursor or a large ligand, or was on Mo or a silicide.", "A random 162 steps were searched again on PET-MAD alone, about three times as hard and from another seed. In rev-vdW-DF2 its top was over 0.1 eV lower (about 14% of a typical barrier) in 24, and that much higher in 11. Only 10 of the lower ones were converged saddles that lead to the products, and those were at most 0.5 eV lower.", "As a test of the program alone, VASP made r²SCAN+rVV10 single points on the same structures for 1099 steps of smaller fragments without spin. Its barriers differed from our DFT code's by a mean 0.004 eV (0.6% of their mean size), and by at most 0.03."], "outcome": "The top is a saddle that was converged on DFT's forces, with a negative curvature along its mode. DFT relaxations from its two sides gave the structures before and after it. Those could stop at 0.05 eV/Å, so either may be a shelf and no true minimum.", "top_above_the_reactants_eV": {"rev-vdW-DF2": 0.7, "r²SCAN+rVV10": 0.65, "optB88-vdW": 0.8, "RPBE": 0.92, "range": "0.27 eV, 35% of their mean size (0.15 eV without RPBE)"}, "top_above_the_free_molecule_eV": {"rev-vdW-DF2": -1.45, "r²SCAN+rVV10": -1.79, "optB88-vdW": -1.45, "RPBE": 0.93, "range": "2.72 eV, 194% of their mean size (0.34 eV without RPBE)", "signs": "differ, but only by RPBE's"}, "reaction_energy_eV": {"rev-vdW-DF2": 0.15, "r²SCAN+rVV10": -0.02, "optB88-vdW": 0.27, "RPBE": 0.23, "range": "0.29 eV, 173% of their mean size (0.29 eV without RPBE)", "signs": "too near zero to tell"}, "rates": {"about": "By transition-state theory, at kT/h over the highest in free energy of the top and the two sides, with no tunnelling, diffusion or count of equivalent paths. Where two fragments meet, a constant is per site, and is to be multiplied by both coverages. The adsorbate's atoms vibrate harmonically on a rigid slab, with imaginary modes and those under 50 cm⁻¹ raised to that, which understates the entropy of what is loosely bound.", "°C": [200, 300, 400], "forward": {"rev-vdW-DF2_zero_point_change_to_the_top_eV": -0.19, "rev-vdW-DF2_prefactor_over_the_top_at_300_°C_per_s": "1.8e+12", "log10_rate_constant_per_s": {"rev-vdW-DF2": [6.7, 7.8, 8.5], "r²SCAN+rVV10": [7.3, 8.3, 8.9], "optB88-vdW": [5.7, 6.9, 7.8], "RPBE": [4.4, 5.9, 6.9], "range": [2.9, 2.4, 2.0], "range_without_RPBE": [1.6, 1.4, 1.1]}}, "backward": {"rev-vdW-DF2_zero_point_change_to_the_top_eV": -0.03, "rev-vdW-DF2_prefactor_over_the_top_at_300_°C_per_s": "2.5e+12", "log10_rate_constant_per_s": {"rev-vdW-DF2": [6.8, 7.8, 8.5], "r²SCAN+rVV10": [5.6, 6.8, 7.6], "optB88-vdW": [7.0, 8.0, 8.7], "RPBE": [5.3, 6.6, 7.5], "range": [1.7, 1.4, 1.2], "range_without_RPBE": [1.4, 1.2, 1.1]}}, "from_the_gas": {"about": "Of an ideal gas that is trapped at every collision, and then either leaves or takes this step, on 15 sites a nm².", "collisions_per_site_and_s_at_10_Pa": [6800.0, 6200.0, 5700.0], "log10_chance_per_collision": {"rev-vdW-DF2": [0.0, 0.0, 0.0], "r²SCAN+rVV10": [0.0, 0.0, 0.0], "optB88-vdW": [0.0, 0.0, 0.0], "RPBE": [-15.8, -14.2, -13.0], "range": [15.8, 14.2, 13.0], "range_without_RPBE": [0.0, 0.0, 0.0]}}}, "in_rev-vdW-DF2": {"apart": {"iPr-dad*": "N to 1 Al and 1 Ni; C to 1 Ni; N to 1 Al", "CH3CH(CH3)NCHCHNC(CH3)CH3*": "N to 1 Al; C to 1 Ni; C to 1 Al and 1 Ni; N to 1 Al and 1 Ni", "H*": "H to 1 Al and 2 Ni"}, "along_the_path": {"before": {"eV_against_the_top_on_the_structures_mesh": -0.69, "parting_C17–H18_Å": 1.11, "bonded": "N to 1 Al and 1 Ni; C to 1 Ni; N to 1 Al"}, "top": {"eV_against_the_top_on_the_structures_mesh": 0.0, "parting_C17–H18_Å": 1.78, "bonded": "N to 1 Al and 1 Ni; C to 1 Al and 1 Ni; C to 1 Ni; N to 1 Al; H to 1 Ni"}, "after": {"eV_against_the_top_on_the_structures_mesh": -0.53, "parting_C17–H18_Å": 3.62, "bonded": "N to 1 Al and 1 Ni; C to 1 Al and 1 Ni; C to 1 Ni; N to 1 Al; H to 1 Al and 2 Ni"}}, "at_the_top": {"bonds_to_the_slab_Å": {"N11–Al(s)": [1.93], "N11–Ni(s)": [2.09], "C12–Ni(s)": [2.04], "C12–Al(s)": [2.54], "C14–Ni(s)": [2.15], "N16–Al(s)": [2.01], "H18–Ni(s)": [1.55]}, "own_bonds_Å": {"C1–C5": 1.52, "C5–C7": 1.53, "C5–N11": 1.5, "N11–C12": 1.44, "C12–C14": 1.42, "C14–N16": 1.39, "N16–C17": 1.34, "C17–C19": 1.5, "C17–C23": 1.5}, "bader_charge_e": -1.35, "bader_charges_e": {"C1": 0.02, "C5": 0.32, "C7": 0.01, "N11": -1.28, "C12": 0.18, "C14": 0.26, "N16": -1.34, "C17": 0.5, "C19": 0.02, "C23": 0.02}, "work_function_eV": {"clean": 4.87, "with_it": 3.96}, "d_band_centre_of_the_bonded_atoms_when_clean_eV": -1.54, "largest_move_of_a_slab_atom_Å": 0.28, "wavenumbers_cm-1": "428i 64 72 84 94 129 142 176 188 202 211 222 235 253 258 270 312 372 395 425 457 486 494 542 605 616 696 786 814 822 890 893 908 921 924 943 965 990 1031 1094 1103 1133 1152 1235 1244 1272 1322 1331 1342 1343 1353 1357 1362 1399 1402 1411 1423 1429 1432 1443 1448 1448 1532 2828 2891 2912 2924 2932 2941 2947 2979 2992 3001 3004 3006 3008 3035 3039", "structure_Å": "C1 0.00 0.00 3.50; H2 0.35 0.65 4.32; H3 0.87 -0.30 2.89; H4 -0.44 -0.91 3.94; C5 -1.03 0.74 2.65; H6 -0.53 1.65 2.24; C7 -2.22 1.21 3.47; H8 -2.70 0.38 4.01; H9 -2.98 1.70 2.83; H10 -1.88 1.94 4.22; N11 -1.42 -0.05 1.44; C12 -2.29 -1.16 1.71; H13 -3.24 -0.90 2.21; C14 -1.88 -2.50 1.97; H15 -2.62 -3.10 2.52; N16 -0.55 -2.89 2.01; C17 -0.18 -4.00 2.68; H18 -0.22 -5.16 1.34; C19 -1.13 -4.74 3.57; H20 -0.66 -5.66 3.95; H21 -1.41 -4.12 4.44; H22 -2.06 -5.04 3.05; C23 1.28 -4.12 3.01; H24 1.46 -3.62 3.98; H25 1.58 -5.18 3.11; H26 1.91 -3.64 2.25; Al(s) -2.45 0.68 -0.03; Ni(s) -0.02 -0.26 -0.10; Ni(s) -2.52 -2.16 -0.05; Al(s) 0.05 -2.79 0.09; Ni(s) -0.07 -5.38 -0.19"}}, "notes": ["Whatever has over nine atoms other than H is in a wider cell than the rest. Each energy is taken against its own cell's clean slab.", "No barrier was sought between the gas and its adsorbed state."], "run_times": ["a search for a fragment's poses with the learned potential PET-MAD (138 atoms): 1,121 s on 16 vCPUs (AMD EPYC).", "a search for a step's saddles with the learned potential PET-MAD (138 atoms): 1,079 s on 16 vCPUs (AMD EPYC).", "rev-vdW-DF2 search for a saddle and its ends in our DFT code, with the learned potential PET-MAD choosing the steps (138 atoms): 1,981 s on 16 vCPUs (AMD EPYC).", "rev-vdW-DF2 relaxation of a slab in our DFT code (112 atoms): 39 s on 16 vCPUs (AMD EPYC).", "rev-vdW-DF2 single point on a slab in our DFT code, with a search for lower electronic states, 3 runs (112 to 138 atoms): 30 to 519 s each on 16 vCPUs (AMD EPYC).", "r²SCAN+rVV10 single point on a slab in our DFT code, with a search for lower electronic states, 2 runs (112 to 138 atoms): 181 to 328 s each on 16 vCPUs (AMD EPYC).", "optB88-vdW single point on a slab in our DFT code, with a search for lower electronic states, 2 runs (112 to 138 atoms): 49 to 122 s each on 16 vCPUs (AMD EPYC).", "RPBE single point on a slab in our DFT code, with a search for lower electronic states, 2 runs (112 to 138 atoms): 39 to 85 s each on 16 vCPUs (AMD EPYC).", "searches for saddles and their ends with a learned potential, and not DFT (138 atoms): 29 s on one shared H100.", "rev-vdW-DF2 force constants of an adsorbate by finite differences in our DFT code, 5 runs (138 atoms): 1,022 to 1,396 s each on 16 vCPUs (AMD EPYC, Intel Xeon)."]}